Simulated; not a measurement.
{"formula": "CaAsP", "space_group": "Cc", "property": "band gap", "method": {"name": "HSE06, without phonons or spin–orbit coupling, but for the values that name the coupling", "program": "dft", "known_error": "In our tests on 150 semiconductors to which it gave 1 to 4 eV, HSE06 missed the measured gap by 0.3 eV on average, and was up to about 1 eV too narrow in ionic ones."}, "notes": ["HSE06's band edges were sought on its k-mesh, at points where the ground state's bands lie at or near their edges, and where its own levels pointed to a narrower gap. So a place that symmetry doesn't fix is usually taken from those bands, and is only rough.", "Coordinates of k are in the reciprocal axes of the conventional cell."], "structure": {"cell": {"a": 5.522, "b": 9.566, "c": 5.722, "beta": 114.78}, "sites": [["Ca", "4a", 0, 0.1322, 0], ["As", "4a", 0.0945, 0.3928, 0.7265], ["P", "4a", 0.4071, 0.1086, 0.7756]], "relaxed_in": "r²SCAN", "starting_structure": "a calculated one from the Alexandria database"}, "values": {"band_gap_eV": 1.02, "gap_type": "indirect", "valence_top_at": "near k = (0.53, 0.01, −0.18)", "conduction_bottom_at": "near k = (0.19, 0, 0.11)", "least_direct_gap_eV": 1.27, "least_direct_gap_at": "zone-boundary point k = (0.5, 0.5, 0)", "band_gap_with_spin_orbit_eV": 1.01}, "ground_state": {"method": "r²SCAN", "program": "dft", "energy_above_hull_meV_per_atom": 69, "band_gap_eV": 0.69, "magnetic_order": "none"}, "notes_on_the_results": {"notes": ["The gap with spin–orbit coupling is HSE06's, less the 0.01 eV that the coupling takes from the gap in r²SCAN on this structure."]}, "run_times": {"this_property": ["HSE06 single point with band energies (6 atoms, 5×5×5 k-mesh, bands at 8 k-points): 22 s on 16 vCPUs (AMD EPYC).", "r²SCAN+SOC single point with band energies (6 atoms, 5×5×5 k-mesh, with a search for the band edges over many further k-points): 19 s on 16 vCPUs (AMD EPYC).", "Together these used 11 vCPU-minutes.", "Of these, the runs added for a study of the band edges with spin–orbit coupling (methods run: r²SCAN+SOC) used 5.1 vCPU-minutes.", "A calculation may also rest on runs that weren't added for it."]}}